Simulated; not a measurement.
{"material": "amorphous Ge₃₆Te₆₄", "family": "infrared chalcogenide glasses", "design": {"base": "Te", "second": "Ge", "second_percent": 36, "third": null, "third_percent": 0, "fourth": null, "fourth_percent": 0}, "nominal_atomic_percent": {"Ge": 36.0, "Te": 64.0}, "method": "A learned potential (a NEP) cooled 6 melts of about 100 atoms (starting temperature 1200 K) at 0.7 to 2.1 K/ps, under 0.3 GPa, and another, PET-MAD, annealed them. r²SCAN+rVV10 then relaxed each glass's atoms and volume at 0 K. The melts were cooled under a load, which was chosen to bring six trial glasses near their measured densities. So fast a quench leaves more disorder than a real glass has, and the composition may really crystallise or unmix. VASP then calculated the cells in r²SCAN+rVV10 at one k-point, without spin. A cell counts as relaxed if no force is over 0.15 eV/Å. A learned potential proposes how the ions follow a strain or a field, and directions in which it slides are pinned. That can leave one cell's modulus a fifth too high. The moduli are Voigt's averages, an upper bound. Neighbours are counted within 0.4 Å of the sum of their covalent radii but not across four-membered rings, and their means are over the atoms. The mean bond length averages each kind of bond's median. The formation energy is from the elements' crystals and molecules, whose runs had their own cutoff and k-meshes, with no correction. The electrons' responses are plain r²SCAN's. The spectrum is of independent electrons on a finer mesh, with the empty bands raised by HSE06's shift. Tauc's line is fitted where α is 100,000 to 400,000 per cm. The index is at 1550 nm, from that spectrum alone. The index leaves out the defects' absorption, below the Tauc gap or under 0.25 eV in r²SCAN. A nearly gapless cell's index can be a fifth from the others'.", "check_against_measurements": {"summary": "Against measurements on chalcogenide films and glasses, this method's mean error, and its root-mean-square error in a change, were: density 3% low and 4% (32 cases, and 1 with no value); Young's modulus 14% low and 20% (32 cases); index 7% high and 11% (18 cases); dielectric constant κ 4% high and 24% (8 cases, and 2 with no value); Tauc gap 22% low and 29% (27 cases). Over amorphous materials of all sorts, they were 1% high and 2% for 50 bond lengths, and 1% high and 13% for 53 coordination numbers. Between like materials the Tauc gap did no better than predicting no change. There were too few cases to judge dielectric constant κ. No formation energy or thermal conductivity was compared.", "properties": {"density": {"bar": "met", "least_change_taken_as_resolved": "10%"}, "Young's modulus": {"bar": "missed, with an error in a change of 20%, against a bar of 13% and 44% for predicting no change", "least_change_taken_as_resolved": "22%"}, "refractive index": {"bar": "missed, with an error in a change of 11%, against a bar of 3.5% and 22% for predicting no change", "least_change_taken_as_resolved": "13%"}, "mean bond length": {"bar": "missed, with an error in a change of 2.7% among films, against a bar of 2% and 22% for predicting no change", "least_change_taken_as_resolved": "4%"}, "mean coordination number": {"bar": "missed, with an error in a change of 13% (15% among films), against a bar of 10% and 69% for predicting no change", "least_change_taken_as_resolved": "17%"}}, "failed": {"Tauc gap, between like materials": "an error in a change of 29%, against a bar of 9% and 24% for predicting no change"}}, "remarks": ["Tauc's line is fitted to the cells' mean r²SCAN spectrum of independent electrons, raised by that much, where α is 100,000 to 400,000 cm⁻¹."], "density_g_per_cm3": {"mean": 5.404, "standard_error": 0.028, "cells": 6}, "youngs_modulus_gpa": {"mean": 23.543, "standard_error": 0.98, "cells": 6}, "refractive_index": {"mean": 4.571, "standard_error": 0.162, "cells": 4}, "tauc_gap_ev": {"mean": 0.429, "standard_error": 0.035, "cells": 4}, "mean_coordination": {"mean": 2.76, "standard_error": 0.028, "cells": 6}, "mean_bond_length_angstrom": {"mean": 2.681, "standard_error": 0.008, "cells": 6}, "formation_energy_ev_per_atom": {"mean": 0.058, "standard_error": 0.003, "cells": 6}, "reuss_lower_bound_on_youngs_modulus_gpa": 21.822, "neighbours": {"Ge": {"Ge": {"number": 0.269, "median_distance_angstrom": 2.557}, "Te": {"number": 3.301, "median_distance_angstrom": 2.664}}, "Te": {"Ge": {"number": 1.857, "median_distance_angstrom": 2.664}, "Te": {"number": 0.448, "median_distance_angstrom": 2.857}}}, "spectrum": {"note": "Near and below the gap it includes the defect states that so fast a quench leaves.", "photon_energy_ev": [0.4, 0.9, 1.4, 1.9, 2.4, 2.9, 3.4], "epsilon_2": [5.251, 6.882, 12.294, 14.005, 14.136, 13.651, 13.706]}, "notes_on_the_results": {"remarks": ["2 of the 6 melts showed Bragg peaks at first, and ended amorphous only when cooled again, faster.", "Cell 1 gave no response to a field. Its ε∞ was very uneven or far too large, as a level in the gap can make it, and is left out.", "Cell 3 gave no response to a field. Its gap in r²SCAN is under 0.25 eV, which is too narrow for a finite field.", "Cell 4 gave no response to a field. The electrons didn't reach self-consistency.", "HSE06's highest filled and lowest empty levels at Γ, which may be a defect's, lie 0.59, 0.69, 0.36, 0.64 eV apart in the cells. It puts the six levels on each side of the gap 0.29 eV further apart, on average, than r²SCAN does.", "The cells' own indices are 4.607, 4.579, 4.135, 4.932, and those cells' mean density is 5.394 g/cm³.", "These cells' mean spectrum absorbs at the index's wavelength (α is about 50,000 cm⁻¹), so that figure is the real part."]}, "run_times": ["melt and quench on a learned NEP in LAMMPS, and an anneal on PET-MAD-S 1.6, 6 runs (100 atoms): 639 to 1,162 s each on 4 vCPUs (Intel Xeon).", "r²SCAN+rVV10 relaxation in VASP, 6 runs (100 atoms): 771 to 2,084 s each on 16 vCPUs (AMD EPYC, Intel Xeon).", "r²SCAN response to a field in VASP, 2 runs (100 atoms): 3,195 to 4,160 s each on 16 vCPUs (AMD EPYC).", "r²SCAN+rVV10 force constants in VASP, 2 runs (100 atoms): 522 to 621 s each on 16 vCPUs (Intel Xeon).", "r²SCAN+rVV10 elastic constants in VASP, 6 runs (100 atoms): 755 to 1,809 s each on 16 vCPUs (AMD EPYC, Intel Xeon).", "HSE06 levels in VASP, 4 runs (100 atoms): 156 to 296 s each on 16 vCPUs (AMD EPYC, Intel Xeon).", "r²SCAN optical spectrum in VASP, 4 runs (100 atoms): 463 to 842 s each on 16 vCPUs (AMD EPYC, Intel Xeon).", "r²SCAN response to a field in VASP, with no result, 2 runs: 98 to 9,083 s each on 16 vCPUs (AMD EPYC)."]}